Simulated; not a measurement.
{"formula": "Ta3NbW", "space_group": "C2/m", "property": "Bader charges", "method": {"name": "r²SCAN, with Bader's analysis of the density", "program": "our DFT code", "known_error": "In our tests on over 100 crystals, our DFT code's and VASP's mean charges of an element differed by 0.01 e in the median, and by about 0.3 e at most, in perchlorates, where our DFT code's match a calculation with all the electrons."}, "notes": ["Sites are numbered by element in the order of the structure's list, and are given only where an element's atoms differ by 0.05 e or more.", "A Bader charge is not an oxidation state: in a salt it's usually smaller, and in an alloy it also counts how the atoms share the space.", "Our own script averages the atoms' charges, and gives any maximum of the density on a bond between two like atoms of a non-metal or metalloid to those atoms.", "Electrons between the atoms, as in an electride, count as an atom's unless the density has a maximum there.", "The values leave out spin–orbit coupling."], "structure": {"cell": {"a": 13.46, "b": 4.629, "c": 5.674, "beta": 98.11}, "sites": [["Ta", "4i", 0.0035, 0, 0.2531], ["Ta", "4i", 0.2, 0, 0.6445], ["Ta", "4i", 0.3988, 0, 0.047], ["Nb", "4i", 0.1996, 0, 0.1485], ["W", "4i", 0.403, 0, 0.5474]], "relaxed_in": "r²SCAN", "starting_structure": "a calculated one from the Alexandria database"}, "values": {"mean_charges_e": {"Ta": 0.23, "Nb": 0.17, "W": -0.88}, "charges_of_unlike_sites_e": {"Ta1": 0.24, "Ta2": 0.27, "Ta3": 0.19}, "mean_basin_volumes_Å3": {"Ta": 17.0, "Nb": 16.4, "W": 20.2}}, "ground_state": {"method": "r²SCAN", "program": "our DFT code", "energy_above_hull_meV_per_atom": 16, "magnetic_order": "none"}, "run_times": {"this_property": ["Our DFT code, r²SCAN single point with Bader charges (10 atoms, 576 k-points): 23 s on 16 vCPUs (AMD EPYC)."]}}